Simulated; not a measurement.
{"formula": "Cu2NiO3", "space_group": "Pmmn", "property": "lattice thermal conductivity", "of": {"temperature_K": 600}, "method": {"name": "the phonons' Boltzmann equation with three-phonon, four-phonon and isotope scattering but none by spins, and wave-like tunnelling between branches, on forces from r²SCAN+U", "program": "The DFT code, phono3py 4.13 and FourPhonon 1.3, with our own scripts for the force constants", "known_error": "In our test of r²SCAN near 300 K on 44 crystals that are bonded in three dimensions, it lay typically 13% above single crystals' measured values and 50% above polycrystals', and one in ten was off by a factor of 2. None of those was a metal or a magnet, or held hydrogen."}, "notes": ["The crystal is taken as perfectly ordered, and any mixing of its elements on one kind of site, as in a solid solution, would usually lower the conductivity, and greatly if their masses differ widely.", "The conductivity is a mean over directions, for the perfect lattice as it is at 0 K, whether or not that survives to this temperature.", "The force constants were fitted to the forces in 58 randomly displaced supercells, with Born charges found by perturbation theory with PBEsol+U, on the crystal as relaxed in that, with a U of 7 eV on Cu and 6.2 eV on Ni.", "The strongest bonds set the cubic forces' share, which says little of a loosely held atom.", "The carriers' medians are weighted by the heat that each mode carries, and that of the free path needn't be the product of the other two. These medians follow whichever modes still carry the heat, so more scattering can raise them.", "Branches are counted from the lowest at each wavevector.", "The phonons' mesh has 715 wavevectors, and a listed mode's share of the heat is that of all its equivalent wavevectors together. The modes nearest Γ also stand for the longer waves that the mesh misses, so their shares, and those of the lowest frequencies, depend on the mesh.", "Tunnelling between branches is in the conductivity, and is left out of the shares of the heat and of the medians.", "The grains' walls are taken to scatter every phonon. The values by axis within one grain have the bulk crystal's tunnelling.", "An element's sites are numbered in the order in which the structure lists them.", "The heat capacity and the diffusivity too are the vibrations' alone.", "Wavevectors q are in the reciprocal axes of the conventional cell.", "The remaining notes are on the crystal's structure and ground state.", "r²SCAN binds monovalent Cu in oxides too weakly against divalent Cu and the metal, by about 0.1 eV for each Cu atom in our test against measurement. So it makes Cu₂O unstable against CuO and Cu, though the real one is stable.", "r²SCAN+U can choose the wrong magnetic order, or give one to a crystal that really has none."], "caution": "The crystal's structure or ground state is in some doubt; see the notes after the results.", "values": {"conductivity_W_per_m_K": 8.7, "conductivity_by_axis_W_per_m_K": {"a": 11, "b": 8.9, "c": 6.5}, "isotopically_pure_conductivity_W_per_m_K": 8.8, "conductivity_in_100_nm_grains_W_per_m_K": 5.4, "conductivity_by_axis_within_one_100_nm_grain_W_per_m_K": {"a": 8.0, "b": 4.7, "c": 3.5}, "frequency_below_which_heat_is_carried_in_100_nm_grains_cm-1": {"50%": 104, "90%": 263}, "percent_of_heat_by_the_lowest_three_branches_in_100_nm_grains": 50, "lattice_thermal_diffusivity_mm2_per_s": 2.2, "isochoric_heat_capacity_MJ_per_m3_K": 3.99, "heat_carriers": {"median_free_path_nm": 37, "median_speed_km_per_s": 2.9, "median_lifetime_ps": 13, "percent_of_heat_capacity_that_carries_half_the_heat": 0.51}, "frequency_below_which_heat_is_carried_cm-1": {"50%": 62, "90%": 218}, "percent_of_heat_by_frequency_cm-1": {"0 to 50": 40, "50 to 100": 28, "100 to 150": 13, "150 to 200": 7, "200 to 250": 5, "250 to 300": 2, "over 300": 5}, "percent_of_heat_by_branch": {"1": 21, "2": 36, "3": 12, "4": 4, "5": 4, "6": 2, "7 to 36": 21}, "modes_that_carry_the_most_heat": [{"branch": 2, "at": "q = (0, 1/5, 0)", "equivalent_wavevectors": 2, "frequency_cm-1": 26, "speed_km_per_s": 3.6, "lifetime_ps": 250, "percent_of_heat": 6.7}, {"branch": 2, "at": "q = (0, 0, 1/13)", "equivalent_wavevectors": 2, "frequency_cm-1": 23, "speed_km_per_s": 2.8, "lifetime_ps": 270, "percent_of_heat": 5.2}, {"branch": 2, "at": "q = (0, 1/5, 1/13)", "equivalent_wavevectors": 4, "frequency_cm-1": 34, "speed_km_per_s": 3.2, "lifetime_ps": 120, "percent_of_heat": 5.1}, {"branch": 2, "at": "q = (1/11, 0, 0)", "equivalent_wavevectors": 2, "frequency_cm-1": 26, "speed_km_per_s": 3.5, "lifetime_ps": 160, "percent_of_heat": 4.2}, {"branch": 1, "at": "q = (1/11, 0, 0)", "equivalent_wavevectors": 2, "frequency_cm-1": 22, "speed_km_per_s": 2.9, "lifetime_ps": 180, "percent_of_heat": 3.5}, {"branch": 1, "at": "q = (1/11, 1/5, 1/13)", "equivalent_wavevectors": 8, "frequency_cm-1": 38, "speed_km_per_s": 2.9, "lifetime_ps": 42, "percent_of_heat": 2.4}, {"branch": 2, "at": "q = (0, 2/5, 1/13)", "equivalent_wavevectors": 4, "frequency_cm-1": 56, "speed_km_per_s": 3.4, "lifetime_ps": 57, "percent_of_heat": 2.0}, {"branch": 1, "at": "q = (0, 1/5, 1/13)", "equivalent_wavevectors": 4, "frequency_cm-1": 30, "speed_km_per_s": 2.7, "lifetime_ps": 63, "percent_of_heat": 1.8}], "heat_capacity_weighted_anharmonic_linewidth_percent_of_frequency": 3.9, "cubic_forces_at_classical_thermal_displacements_percent_of_harmonic": 28, "four_phonon_percent_of_heat_carrying_phonons_scattering": 12, "tunnelling_percent_of_conductivity": 6}, "structure": {"origin_choice": 2, "cell": {"a": 3.996, "b": 9.348, "c": 3.156}, "sites": [["Cu", "4e", 0.25, 0.5868, 0.1704], ["Ni", "2a", 0.25, 0.25, 0.3691], ["O", "2b", 0.25, 0.75, 0.5341], ["O", "4e", 0.25, 0.0968, 0.8833]], "relaxed_in": "r²SCAN+U (U = 2.4 eV on Ni)", "starting_structure": "a calculated one from the Open Quantum Materials Database"}, "ground_state": {"method": "r²SCAN+U", "program": "dft", "energy_above_hull_meV_per_atom": 47, "magnetic_order": "antiferromagnetic"}, "notes_on_the_results": {"notes": ["The forces are those of the antiferromagnetic state that was calculated, at 0 K. Its spins or orbitals then have less symmetry than the crystal, so the fit averages the force constants over their domains, and misses the harmonic forces by 1.4%. Heat that the spins carry is left out, and so is their scattering of phonons. That scattering would lower the lattice's part, above all where the spins are disordered. In our test at 300 K, MnF₂, MnO and MnTe, and NiO and Fe₂O₃ with a U, came out at 0.7 to 1.4 times their measured conductivities, but Cr₂O₃ at 3.4 times.", "The conductivity would be 13% higher without four-phonon scattering, and 1% lower in the relaxation-time approximation.", "Our own correction for the longest sound waves, which phono3py's mesh samples poorly, gives 14% of the conductivity.", "Tunnelling isn't calculated again for the mean values without four-phonon scattering, with one isotope of each element and in grains, but is held at 0.51 W/(m K).", "By the fitted force constants, the lowest optical mode at Γ is 91 cm⁻¹, moving the atoms mostly along c, with 57% of its kinetic energy on Cu, 30% on Ni and 13% on O; and the lowest mode of the waves that double the cell, at q = (0, 1/2, 0), is 43 cm⁻¹, moving the atoms mostly along c, with 53% of its kinetic energy on Cu, 26% on Ni and 21% on O (13% on O2).", "A separate calculation of its harmonic spectrum, by frozen waves, found no imaginary mode at its own wavevectors.", "The remaining notes are on the crystal's structure and ground state.", "The crystal has moments on Cu, which has no U, and in our tests on such compounds the gap in r²SCAN+U was typically a third of HSE06's."]}, "run_times": {"this_property": ["Drawing of randomly displaced supercells: 2 s on 4 vCPUs (AMD EPYC).", "r²SCAN+U single point, 62 runs (spin-polarised): from 38 s (72 atoms, 2×2×2 k-mesh) to 3.8 min (120 atoms, 12 k-points) on 16 vCPUs (AMD EPYC), summing to 1.9 h.", "PBEsol+U single point, 4 runs (24 atoms, spin-polarised): from 9 s (20 k-points, light settings) to 18 s (40 k-points) on 4 vCPUs (AMD EPYC), summing to 54 s.", "PBEsol+U single point (24 atoms, 162 k-points, spin-polarised): 23 s on 16 vCPUs (AMD EPYC).", "PBEsol+U search for the lowest filling of the orbitals, 2 runs (24 atoms, 12 k-points, spin-polarised, light settings): 9 to 23 s each on 4 vCPUs (AMD EPYC).", "PBEsol+U relaxation (24 atoms, 40 k-points, spin-polarised, 6 steps): 15 s on 16 vCPUs (AMD EPYC).", "PBEsol+U single point with band energies, 2 runs (24 atoms, 162 k-points, spin-polarised): 21 s (bands at 21 k-points) and 33 s (bands at 108 k-points) on 16 vCPUs (AMD EPYC).", "PBEsol+U DFPT permittivity and Born charges with their ground state (24 atoms, 72 k-points, 96-point k-mesh for the field's response in a reduced basis, spin-polarised): 11 min on 16 vCPUs (AMD EPYC).", "phono3py and FourPhonon, phonon Boltzmann transport with three-phonon scattering and randomly sampled four-phonon processes, after a fit of force constants to given forces (12 atoms, 715 three-phonon q-points): 3.1 min on 16 vCPUs (Intel Xeon).", "Together these used 35 vCPU-hours."]}}